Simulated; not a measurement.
{"formula": "Ba2TeSe5", "space_group": "Cm", "property": "surface energy and band edges", "of": {"face": "(1 1 -1)", "terminations": ["2 Se, with Te at 0.24 Å beneath it as cut", "Ba2Se2, with Se at 2.32 Å beneath it as cut"]}, "method": {"name": "r²SCAN+rVV10 on a slab", "program": "dft"}, "notes": ["The cut breaks 8.7 Ba–Se (3.42 to 3.46 Å) and 2.2 Te–Se (3.01 Å) bonds per nm², besides 2.2 Se–Se (3.07 Å) contacts, for the two new faces together.", "The slab's two sides differ, so its energy and stress are their means, and any pair of numbers is in the order of the terminations.", "The slab is bare and stoichiometric. A learned potential (PET-OMat) chose its cut.", "The values leave out spin–orbit coupling.", "The remaining notes are on the crystal's structure and ground state.", "Without spin–orbit coupling, a narrow gap in r²SCAN+rVV10 of a compound of Sb, Te, Hg or Tl can be too wide as well as too narrow."], "caution": "Some of these results are doubtful; see the notes after them.", "values": {"mean_surface_energy_J_per_m2": null, "ionisation_energy_eV": null, "electron_affinity_eV": null}, "structure": {"cell": {"a": 11.495, "b": 7.514, "c": 7.654, "beta": 131.79}, "sites": [["Ba", "2a", 0, 0, 0], ["Ba", "2a", 0.5001, 0, 0.4848], ["Te", "2a", 0.1786, 0, 0.7179], ["Se", "2a", 0.6748, 0, 0.2388], ["Se", "4b", 0.2477, 0.257, 0.9993], ["Se", "4b", 0.2557, 0.2514, 0.5007]], "relaxed_in": "r²SCAN+rVV10", "starting_structure": "a calculated one from the Alexandria database", "slab": {"atoms": 32, "thickness_A": 21.4, "surface_cell": {"a": 6.87, "b": 6.86, "gamma": 102.7}}}, "ground_state": {"method": "r²SCAN+rVV10", "program": "dft", "energy_above_hull_meV_per_atom": 30, "magnetic_order": "none"}, "notes_on_the_results": {"notes": ["As cut, the slab seems to have an electric field inside, from a polar cut or from charge that passes between its sides, and it wasn't relaxed. Another termination of this face needn't have one. Such a field tilts a slab's levels, and makes its energy depend on its thickness. So its figures are unreliable, and none is given as a value."], "on_the_method": {"known_error": "None applies, since it gives no value."}}, "run_times": {"this_property": ["The learned potential PET-OMat, first guess at the structure, which DFT may not use (8 atoms): 9 s on 4 vCPUs (Intel Xeon).", "The learned potential PET-OMat, screening and relaxations of candidate slabs, 4 runs (at most 128 atoms): from 54 s (1 face) to 3.4 min (12 faces) on 16 vCPUs (AMD EPYC), summing to 6.4 min.", "r²SCAN+rVV10 single point, 26 runs: from 13 s (24 atoms, 9 k-points, cell with vacuum) to 3.1 min (32 atoms, 64 k-points, cell with vacuum) on 16 vCPUs, summing to 27 min.", "r²SCAN+rVV10 single point, 6 runs: from 17 s (8 atoms, 150 k-points) to 27 s (8 atoms, 175 k-points) on 4 vCPUs (AMD EPYC), summing to 2.2 min.", "r²SCAN+rVV10 relaxation in a fixed cell, 12 runs (cell with vacuum): from 34 s (24 atoms, 16 k-points, 6 steps) to 3.5 min (32 atoms, 36 k-points, 5 steps) on 16 vCPUs, summing to 16 min.", "r²SCAN+rVV10 single point with band energies, 4 runs (32 atoms, cell with vacuum): from 50 s (25 k-points, bands at 13 k-points) to 1.9 min (64 k-points, bands at 20 k-points) on 16 vCPUs, summing to 5.0 min.", "r²SCAN+rVV10 single point with band energies, 2 runs (8 atoms, bands at 1 k-point): 8 s (4×4×4 k-mesh) and 13 s (100 k-points) on 4 vCPUs (AMD EPYC).", "HSE06 single point with band energies (8 atoms, 4×4×4 k-mesh, bands at 1 k-point): 40 s on 16 vCPUs (AMD EPYC).", "HSE06 single point, 4 runs (24 atoms, 9 k-points, cell with vacuum): 86 s to 1.8 min each on 16 vCPUs, summing to 6.6 min.", "Together these used 17 vCPU-hours.", "These runs were for 8 cuts of its faces together."]}}